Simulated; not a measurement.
{"property": "hyperfine couplings of a paramagnetic defect, as ESR and ENDOR would see them", "host": "α-quartz SiO₂", "formula": "SiO2", "defect": "Mg on a site of Si next to Sn on a site of Si", "symbol": "Mg_Si–Sn_Si", "charge": -1, "spin_S": "1/2", "method": "Every coupling is calculated by DFT, and not measured, in the plane-wave PAW program VASP 6.6.1 (a patched build), with the tensors as in Szász, Hornos, Marsman and Gali (Phys. Rev. B 88, 075202). Each is under its method's name: the screened hybrid HSE06; DD-PBE0, an unscreened hybrid with a share of 1/ε∞ = 0.417 of exact exchange (with ε∞ from r²SCAN in our DFT code); the meta-GGA r²SCAN; or the GGA PBEsol. With less exact exchange a trapped carrier tends to spread further. The cell has 144 sites, on r²SCAN's lattice from our DFT code, with the Γ point alone, a cutoff of 405 eV and the PAW files Mg_pv, O, Si_GW and Sn_d_GW. The starting structure and the spin came from an earlier search over sites, shapes and spins, in r²SCAN and HSE06 in our DFT code. HSE06 relaxed it at that spin, aiming at forces under 0.05 eV/Å. Each method was then made self-consistent at that one structure and spin, from HSE06's orbitals. The contact term includes VASP's perturbative term for the core's polarisation at O, which VASP finds with a GGA's potential in every method. It leaves out the frozen core's polarisation at Mg, Si and Sn. The calculation is scalar-relativistic, with no spin–orbit coupling, and so has no g shift and no orbital term. It has no vibrations either. Nuclear spins, moments and abundances are from EasySpin's table, after Stone (IAEA INDC(NDS)-0658 and 0650).", "lab_check": "For nuclei other than transition-metal guests' own, the method passed its check against 73 measured couplings of 45 centres: HSE06's median error in a coupling's size was 7%, with 65 within 30%. DD-PBE0's was 7%, r²SCAN's 10% and PBEsol's 19%. HSE06's median error in 16 measured quadrupole couplings' sizes was 8%, and 58 of 71 centres had the point group of their source's model. Signs weren't checked, and many of the measured values were read from abstracts or from others' tables. Another 8 measured centres have no finished calculation.", "known_error": "In tests in HSE06 on a few centres, the largest coupling of the atom with the most spin changed by up to 7% in a cell twice as large (5 centres, in SiC, AlN, Si₃N₄ and HfO₂), by up to 3% with a higher cutoff and finer grids (9 centres), and by under 1% when relaxed further (10). In the first two of those tests, weaker couplings changed by up to 11% and 6%. All of those were at the Γ point. For five more centres in smaller cells of InGaZnO₄, In₂O₃ and ZnO, three of them at a mean-value point, the higher cutoff and finer grids changed none by over 4%. In narrower gaps the spin reaches further, and the errors are larger: for Se⁺ in Si, in PBEsol, 512 sites on a mesh changed the nearest Si's coupling by about 20%, and a weaker one by over a factor of two. Each PAW file was tested on a few small radicals or free ions, against all-electron X2C in PySCF in the same functional, with the coupling's operator by our own code. Each isotope below has VASP's error in a for the worst test with s-like spin, and for the worst with pure p or d spin, whose a comes from polarisation alone, where there was such a test. Those errors are percentages of the all-electron HSE06 value, and a positive one lies on the side away from zero. With p or d spin, much of r²SCAN's and PBEsol's difference from HSE06 in a is this error in the core's treatment, so b and the atoms' spins compare the functionals more fairly. The field gradients weren't tested in that way. Quadrupole couplings of B, Zn, Ga, Ge and In may be somewhat off. Searching 61 defects again, with three times the random moves, found a lower state at 7 of their 183 stable charges (4%).", "definitions": "Couplings are for H = S·A·I, with the state's whole spin S, and include the sign of the isotope's magnetic moment. The isotropic part a is the contact term. The axial part b is half of the dipolar principal value of largest size, so an axial tensor has a + 2b along its axis and a − b across it. At g = 2, 28.0 MHz splits a line by 1 mT. Vzz is the electric field gradient's principal value of largest size, and η is |Vxx − Vyy|/|Vzz|. In the methods other than HSE06, b and Vzz are from the principal values whose axes lie nearest to HSE06's. An atom's spin is the net spin, in electrons, of all the space that is nearer to it than to any other atom, so a vacancy's is shared among its neighbours. The parts by angular momentum are those within its PAW sphere, which misses much of a diffuse orbital and can take in some of a neighbour's. Places are in Å from the defect's middle. They and the axes are in the Cartesian frame of the primitive cell below. A small v is a vacancy.", "notes": ["DD-PBE0 gathers the spin more tightly, and has a force of 0.6 eV/Å at this structure. In a host that screens so weakly HSE06 can still spread a hole too far."], "structure_in_HSE06": {"in_words": "One Mg lies 0.63 Å from a 4-fold site of Si, with 4 O at 1.82 to 2.01 Å. One Sn lies 0.41 Å from a 4-fold site of Si, with 4 O at 1.90 to 1.93 Å. Those two atoms are 3.29 Å apart.", "atoms_as_element_x_y_z_spin": ["Mg 1.33 0.40 -0.88 -0.01", "Sn -1.33 -0.40 0.88 -0.01", "O 2.93 0.56 -0.02 0.00", "O 0.00 1.67 -1.10 0.00", "O -2.62 0.29 -0.34 0.00", "O 0.83 -1.11 -1.93 0.34", "O -1.40 0.84 2.35 0.01", "O -2.16 -1.92 1.72 0.00", "O 0.45 -0.94 0.34 0.64"]}, "spin_on_all_atoms_by_element": {"HSE06": {"Mg": -0.01, "O": 1.01, "Si": 0.0, "Sn": -0.01}, "DD-PBE0": {"Mg": -0.01, "O": 1.02, "Si": 0.0, "Sn": -0.01}, "r²SCAN": {"Mg": -0.01, "O": 1.01, "Si": 0.0, "Sn": -0.01}, "PBEsol": {"Mg": -0.01, "O": 1.0, "Si": 0.01, "Sn": 0.0}}, "isotopes": {"¹¹⁹Sn": {"I": "1/2", "γ/2π_MHz/T": -15.966, "natural_abundance_percent": 8.59, "tests_on_radicals": {"with s-like spin": {"all_electron_a_in_HSE06_MHz": -4108, "VASP's_error_percent": {"HSE06": -2, "r²SCAN": -3, "PBEsol": 4}}, "with pure p spin": {"all_electron_a_in_HSE06_MHz": -1134, "VASP's_error_percent": {"HSE06": -9, "r²SCAN": -22, "PBEsol": 8}}, "VASP's_error_in_b_in_HSE06_percent": 0}}, "²⁵Mg": {"I": "5/2", "γ/2π_MHz/T": -2.608, "Q_barn": 0.199, "natural_abundance_percent": 10.0, "tests_on_radicals": {"with s-like spin": {"all_electron_a_in_HSE06_MHz": -177, "VASP's_error_percent": {"HSE06": 0, "r²SCAN": -6, "PBEsol": 0}}, "VASP's_error_in_b_in_HSE06_percent": 1}}, "¹⁷O": {"I": "5/2", "γ/2π_MHz/T": -5.774, "Q_barn": -0.0256, "natural_abundance_percent": 0.038, "tests_on_radicals": {"with s-like spin": {"all_electron_a_in_HSE06_MHz": -275, "VASP's_error_percent": {"HSE06": 3, "r²SCAN": 15, "PBEsol": 6}}, "with pure p spin": {"all_electron_a_in_HSE06_MHz": -58.8, "VASP's_error_percent": {"HSE06": 5, "r²SCAN": 69, "PBEsol": 19}}, "VASP's_error_in_b_in_HSE06_percent": 2}}, "²⁹Si": {"I": "1/2", "γ/2π_MHz/T": -8.465, "natural_abundance_percent": 4.6832, "tests_on_radicals": {"with s-like spin": {"all_electron_a_in_HSE06_MHz": -416, "VASP's_error_percent": {"HSE06": 1, "r²SCAN": -5, "PBEsol": 2}}, "with pure p spin": {"all_electron_a_in_HSE06_MHz": -145, "VASP's_error_percent": {"HSE06": 3, "r²SCAN": -15, "PBEsol": 8}}, "VASP's_error_in_b_in_HSE06_percent": -1}}}, "about_the_shells": "No symmetry was imposed on the runs. The approximate point group has those of the crystal's operations that keep the nearby atoms within 0.07 Å (0.2 Å in a flexible network, if its bonds match), and the main spins and their couplings within 15%, in HSE06 or on a mesh if one was run. Spins and tensors are averaged over it, since the supercell and its k-point often have less symmetry than the defect. Where they split like nuclei by more than that, the group found is too low. A shell is the nuclei of one element that lie about as far from the defect's middle and whose principal values match within about 5% of the largest, by symmetry or by chance. Its values are their mean, and its place, neighbours and axis are those of one of them. Only the defect's own atoms, those with the most spin and the most strongly coupled are given, and none that lies nearly as close to the defect's image in the next cell. The values are for one frozen structure, whose spin can be gathered on fewer atoms than ESR finds. A real centre that hops or tunnels between like distortions shows their average, and one on another of the host's sites may differ.", "approximate_point_group": "C1", "shells": [{"nucleus": "¹¹⁹Sn", "count": 1, "role": "the defect's own", "place_Å": "-1.33 -0.40 0.88", "from_the_nearest_atom_with_the_most_spin_Å": 1.93, "neighbours": "4 O at 1.90 to 1.93 Å", "spin_on_each_atom": {"HSE06": -0.007, "DD-PBE0": -0.009, "r²SCAN": -0.006, "PBEsol": -0.003}, "spin_in_its_sphere_in_HSE06": {"s": -0.01, "p": -0.009, "d": 0.01, "f": 0.004}, "isotropic_a_MHz": {"HSE06": 460, "DD-PBE0": 535, "r²SCAN": 495, "PBEsol": 411}, "axial_b_MHz": {"HSE06": -11.3, "DD-PBE0": -12.6, "r²SCAN": -10.6, "PBEsol": -10.7}, "principal_values_in_HSE06_MHz": [482, 462, 438]}, {"nucleus": "²⁵Mg", "count": 1, "role": "the defect's own", "place_Å": "1.33 0.40 -0.88", "from_the_nearest_atom_with_the_most_spin_Å": 2.01, "neighbours": "4 O at 1.82 to 2.01 Å", "spin_on_each_atom": {"HSE06": -0.008, "DD-PBE0": -0.009, "r²SCAN": -0.008, "PBEsol": -0.006}, "spin_in_its_sphere_in_HSE06": {"s": -0.002, "p": -0.002, "d": -0.001}, "isotropic_a_MHz": {"HSE06": 3.72, "DD-PBE0": 3.98, "r²SCAN": 3.46, "PBEsol": 3.33}, "axial_b_MHz": {"HSE06": -0.17, "DD-PBE0": -0.18, "r²SCAN": -0.15, "PBEsol": -0.19}, "principal_values_in_HSE06_MHz": [4.01, 3.76, 3.39], "axis_of_b_in_HSE06": "0.47 0.82 -0.33", "quadrupole_coupling_eQVzz/h_MHz": {"HSE06": 22.2, "DD-PBE0": 22.9, "r²SCAN": 22.0, "PBEsol": 20.5}, "η_in_HSE06": 0.81}, {"nucleus": "¹⁷O", "count": 1, "role": "the one with the most spin in HSE06", "place_Å": "0.45 -0.94 0.34", "neighbours": "1 Sn at 1.93 Å and 1 Mg at 2.01 Å", "spin_on_each_atom": {"HSE06": 0.64, "DD-PBE0": 0.736, "r²SCAN": 0.597, "PBEsol": 0.543}, "spin_in_its_sphere_in_HSE06": {"s": 0.011, "p": 0.526}, "isotropic_a_MHz": {"HSE06": -55.9, "DD-PBE0": -69.7, "r²SCAN": -83.7, "PBEsol": -33.6}, "core's_part_of_a_in_HSE06_MHz": 84.9, "axial_b_MHz": {"HSE06": -97.2, "DD-PBE0": -111, "r²SCAN": -90.7, "PBEsol": -80.0}, "principal_values_in_HSE06_MHz": [-250, 44.2, 38.3], "axis_of_b_in_HSE06": "0.20 0.24 0.95", "quadrupole_coupling_eQVzz/h_MHz": {"HSE06": 10.0, "DD-PBE0": 10.9, "r²SCAN": 9.46, "PBEsol": 8.88}, "η_in_HSE06": 0.71}, {"nucleus": "¹⁷O", "count": 1, "place_Å": "0.83 -1.11 -1.93", "from_the_nearest_atom_with_the_most_spin_Å": 2.31, "neighbours": "1 Si at 1.60 Å and 1 Mg at 1.91 Å", "spin_on_each_atom": {"HSE06": 0.337, "DD-PBE0": 0.263, "r²SCAN": 0.356, "PBEsol": 0.365}, "spin_in_its_sphere_in_HSE06": {"s": 0.011, "p": 0.287}, "isotropic_a_MHz": {"HSE06": -67.2, "DD-PBE0": -76.4, "r²SCAN": -80.0, "PBEsol": -46.5}, "core's_part_of_a_in_HSE06_MHz": 45.9, "axial_b_MHz": {"HSE06": -55.1, "DD-PBE0": -44.7, "r²SCAN": -57.5, "PBEsol": -56.5}, "principal_values_in_HSE06_MHz": [-177, -12.6, -11.6], "axis_of_b_in_HSE06": "-0.23 -0.22 0.95", "quadrupole_coupling_eQVzz/h_MHz": {"HSE06": -4.79, "DD-PBE0": -3.72, "r²SCAN": -5.01, "PBEsol": -5.01}, "η_in_HSE06": 0.86}, {"nucleus": "²⁹Si", "count": 1, "place_Å": "1.81 -2.26 -2.45", "from_the_nearest_atom_with_the_most_spin_Å": 3.37, "neighbours": "4 O at 1.60 to 1.63 Å", "spin_on_each_atom": {"HSE06": 0.003, "DD-PBE0": 0.002, "r²SCAN": 0.003, "PBEsol": 0.005}, "spin_in_its_sphere_in_HSE06": {"s": -0.001, "p": -0.001, "d": 0.005}, "isotropic_a_MHz": {"HSE06": 13.2, "DD-PBE0": 11.0, "r²SCAN": 15.8, "PBEsol": 14.2}, "axial_b_MHz": {"HSE06": -1.78, "DD-PBE0": -1.54, "r²SCAN": -1.75, "PBEsol": -1.77}, "principal_values_in_HSE06_MHz": [15.3, 14.7, 9.66], "axis_of_b_in_HSE06": "-0.58 0.80 -0.12"}, {"nucleus": "¹⁷O", "count": 1, "place_Å": "2.76 -1.64 -3.62", "from_the_nearest_atom_with_the_most_spin_Å": 4.64, "neighbours": "2 Si at 1.61 to 1.63 Å", "spin_on_each_atom": {"HSE06": 0.019, "DD-PBE0": 0.011, "r²SCAN": 0.026, "PBEsol": 0.033}, "spin_in_its_sphere_in_HSE06": {"p": 0.017}, "isotropic_a_MHz": {"HSE06": -1.43, "DD-PBE0": -1.52, "r²SCAN": -2.96, "PBEsol": -0.76}, "core's_part_of_a_in_HSE06_MHz": 2.91, "axial_b_MHz": {"HSE06": -3.65, "DD-PBE0": -2.37, "r²SCAN": -4.9, "PBEsol": -5.78}, "principal_values_in_HSE06_MHz": [-8.73, 2.27, 2.18], "axis_of_b_in_HSE06": "0.81 -0.44 -0.39", "quadrupole_coupling_eQVzz/h_MHz": {"HSE06": -5.27, "DD-PBE0": -5.43, "r²SCAN": -4.96, "PBEsol": -4.87}, "η_in_HSE06": 0.29}, {"nucleus": "²⁹Si", "count": 1, "place_Å": "3.31 -0.26 -4.22", "from_the_nearest_atom_with_the_most_spin_Å": 5.42, "neighbours": "4 O at 1.61 to 1.62 Å", "spin_on_each_atom": {"HSE06": 0.0, "DD-PBE0": 0.0, "r²SCAN": 0.0, "PBEsol": 0.0}, "isotropic_a_MHz": {"HSE06": 0.79, "DD-PBE0": 0.56, "r²SCAN": 1.13, "PBEsol": 1.09}, "axial_b_MHz": {"HSE06": -0.2, "DD-PBE0": -0.17, "r²SCAN": -0.23, "PBEsol": -0.25}, "principal_values_in_HSE06_MHz": [1.03, 0.95, 0.38], "axis_of_b_in_HSE06": "0.70 0.22 -0.68"}, {"nucleus": "²⁹Si", "count": 1, "place_Å": "-3.11 -2.32 2.94", "from_the_nearest_atom_with_the_most_spin_Å": 4.62, "neighbours": "4 O at 1.60 to 1.62 Å", "spin_on_each_atom": {"HSE06": 0.0, "DD-PBE0": 0.0, "r²SCAN": 0.0, "PBEsol": 0.0}, "isotropic_a_MHz": {"HSE06": 0.94, "DD-PBE0": 1.01, "r²SCAN": 1.05, "PBEsol": 1.06}, "axial_b_MHz": {"HSE06": -0.08, "DD-PBE0": -0.08, "r²SCAN": -0.07, "PBEsol": -0.07}, "principal_values_in_HSE06_MHz": [1.03, 1.01, 0.79], "axis_of_b_in_HSE06": "0.81 0.35 -0.48"}], "agreement_between_methods": {"about": "Each is against HSE06. The overlap is 1 − Σ|s − s′|/Σ(|s| + |s′|) over all atoms, and is 1 where their spins are the same. The counts and the mean are over the shells above that have a principal value of 5 MHz or more in HSE06, and the mean is of the changes' sizes, in the principal value whose axis lies nearest to that of HSE06's largest.", "DD-PBE0": {"overlap_of_the_atoms'_spins": 0.91, "shells_with_the_same_sign_of_a": "5 of 5", "same_strongest_shell": true, "mean_change_in_the_largest_principal_value_percent": 17}, "r²SCAN": {"overlap_of_the_atoms'_spins": 0.96, "shells_with_the_same_sign_of_a": "5 of 5", "same_strongest_shell": true, "mean_change_in_the_largest_principal_value_percent": 17}, "PBEsol": {"overlap_of_the_atoms'_spins": 0.91, "shells_with_the_same_sign_of_a": "5 of 5", "same_strongest_shell": true, "mean_change_in_the_largest_principal_value_percent": 18}}, "host_crystal": {"space_group": "P3_221", "primitive_cell_Å": ["4.9192 0.0000 0.0000", "-2.4596 4.2602 0.0000", "0.0000 0.0000 5.4160"], "supercell_matrix": [[-2, 1, 0], [-2, -3, 0], [2, 1, 2]], "nearest_image_Å": 13}, "run_times": ["a rough start in PBEsol or PBEsol+U, an HSE06 relaxation, and the couplings in HSE06 and then in the three other methods, in VASP (144 atoms): 5,892 s on 16 vCPUs (AMD EPYC)."]}